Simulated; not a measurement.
{"formula": "AuGaSn", "space_group": "P-1", "property": "optical response and colour of a metal", "method": {"name": "r²SCAN", "program": "dft", "known_error": "In our tests on 21 metals, its reflectance near 633 nm missed the measured one by 4 percentage points in the median, but by 19 to 28 in copper, TiN and AuAl₂, and in an earlier test by 38 in VN."}, "notes": ["The spectrum is that of independent particles, without local fields or spin–orbit coupling. The free electrons' damping isn't calculated, but taken as 0.1 eV. The transitions between bands are smeared by 0.1 eV, and their lifetimes, which would smooth peaks and dips, are left out.", "A reflectance is a flat surface's at normal incidence, and the colour is that of its mirror reflection in daylight. They and ε are means over polarisations. The film is free-standing and has that mean ε, and the sunlight is AM1.5G. The sphere is far smaller than the wavelength, and a value for a range is a mean over photon energy.", "r²SCAN puts the filled d bands of Au too high, so any transitions from them begin too low, in a true metal by some tenths of an eV.", "The lowest plasmon is taken as the first energy at which ε₁ rises through zero with an ε₂ under 2, or under 5 if that zero is sharp. The strongest peak of energy loss can lie far higher. Over 8 eV ε₁ often grazes zero, so the plasmon can be many eV wide, and another zero could have counted. Its energy hasn't been tested against measurement.", "The remaining notes are on the crystal's structure and ground state.", "r²SCAN puts grey tin, the reference for Sn, about 0.1 eV per atom too far below white tin, the metal (against the real difference in Mehl et al., arXiv:2010.07168). So a metal's formation energy can be about 0.1 eV too high for each Sn atom, as our fit to measured intermetallics also finds, with a wide scatter. That changes its energy above the hull only where elemental Sn is a competing phase."], "caution": "The crystal's structure or ground state is in some doubt; see the notes after the results.", "structure": {"cell": {"a": 4.432, "b": 5.046, "c": 6.489, "alpha": 71.03, "beta": 71.57, "gamma": 86.68}, "sites": [["Au", "2i", 0.2069, 0.1499, 0.2681], ["Ga", "2i", 0.391, 0.7182, 0.5487], ["Sn", "2i", 0.1837, 0.7305, 0.0603]], "relaxed_in": "r²SCAN", "starting_structure": "a calculated one from the Alexandria database"}, "values": {"unscreened_plasma_energy_of_free_electrons_eV": 5.63, "least_unscreened_plasma_energy_over_polarisations_eV": 4.64, "polarisation_of_plasmon_and_onset": "in the direction in which the crystal conducts best", "lowest_plasmon_eV": 12.94, "interband_onset_eV": null, "reflectance_percent": {"450 nm": 70, "550 nm": 70, "633 nm": 70, "650 nm": 70}, "permittivity_at_633_nm": {"ε1": -14, "ε2": 36}, "interband_ε2": {"0.5 eV": 46, "0.75 eV": 49, "1 eV": 51, "1.25 eV": 45, "1.5 eV": 43, "2 eV": 35, "3 eV": 16, "5 eV": 4.1}, "plasmonic_quality_−ε1/ε2_at_633_nm": 0.38, "colour_CIELAB": {"L*": 87, "a*": -1, "b*": 0, "C*": 1}, "sunlight_absorbed_by_an_opaque_piece_percent": 30, "daylight_through_a_10_nm_film_percent": 12, "width_of_hyperbolic_range_eV": 0.0, "absorption_of_a_small_sphere_in_water_um2_per_um3": {"400 to 700 nm": 9.2, "700 to 1350 nm": 3.0}, "mean_interband_ε2_from_800_to_2500_nm": 47}, "ground_state": {"method": "r²SCAN", "program": "dft", "energy_above_hull_meV_per_atom": 66, "magnetic_order": "none"}, "notes_on_the_results": {"notes": ["The free electrons' plasma energy is 5.63 eV (6.4 at 11° from b, 5.8 at 27° from a and 4.6 at 15° from c). The plasmon is given for light polarised in the direction in which the crystal conducts best. With the transitions between bands, the lowest plasmon lies at 12.94 eV, where that polarisation's ε₁ rises through zero and ε₂, with the free electrons' part, is 0.82.", "Up to 8 eV, the mean ε₂ of the transitions between bands has a local peak of 51 at 1.0 eV. For light polarised in the direction in which the crystal conducts best, the ε₂ of the transitions between bands is already over 1 at 0.3 eV, the lowest energy that is looked at, so no onset is given. A clear window, in which it stays under 1 just above the plasmon, is looked for only where the plasmon lies under 5 eV.", "At 633 nm, depending on the polarisation, the reflectance runs from 66 to 75%, a contrast of 10 points by the unrounded values.", "The absorption of a small sphere of it in water has no strong, clear peak between 0.5 and 5 eV, but rises to 114 μm² per μm³ by 5 eV. The sphere's plasmon needs ε₁ near −3.5 and a small ε₂.", "From 0.65 eV to 1.79 eV, ε₁ is negative for one polarisation and positive for another. But to count as hyperbolic it has to be larger in size than ε₂ in both, and no such range is 0.05 eV wide. Within that stretch it comes nearest at 1.23 eV, where ε is −18 + 50i at 47° from a and 15 + 41i at 32° from c.", "The remaining notes are on the crystal's structure and ground state.", "Another structure of this formula, one from Alexandria in space group P4/nmm, lies 15 meV per atom below the crystal."]}, "run_times": {"this_property": ["r²SCAN single point with independent-particle optics (6 atoms, 480 k-points, 240-point k-mesh for the optics, 85 bands, k·p interpolation between the k-points): 34 s on 16 vCPUs (AMD EPYC)."]}}